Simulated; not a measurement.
{"formula": "TaFeRuGa", "space_group": "F-43m", "property": "lattice thermal conductivity", "of": {"temperature_K": 300}, "method": {"name": "the phonons' Boltzmann equation with three-phonon, four-phonon and isotope scattering, and wave-like tunnelling between branches, on forces from r²SCAN", "program": "The DFT code, phono3py 4.13 and FourPhonon 1.3, with our own scripts for the force constants", "known_error": "In our test of r²SCAN near 300 K on 44 crystals that are bonded in three dimensions, it lay typically 13% above single crystals' measured values and 50% above polycrystals', and one in ten was off by a factor of 2."}, "notes": ["Fe and Ru are ordered here on sites with like surroundings, over which a real sample may mix them at random. The conductivity is the ordered model's. Scattering by disorder is left out, so the disordered alloy's may be several times lower, above all where it mixes unlike masses.", "The conductivity is a mean over directions, for the perfect lattice as it is at 0 K, whether or not that survives to this temperature.", "The force constants were fitted to the forces in 84 randomly displaced supercells, without the long-range forces of Born charges, for which the crystal's gap in r²SCAN is too narrow.", "The strongest bonds set the cubic forces' share, which says little of a loosely held atom.", "The carriers' medians are weighted by the heat that each mode carries, and that of the free path needn't be the product of the other two. These medians follow whichever modes still carry the heat, so more scattering can raise them.", "Branches are counted from the lowest at each wavevector.", "The phonons' mesh has 3,375 wavevectors, and a listed mode's share of the heat is that of all its equivalent wavevectors together. The modes nearest Γ also stand for the longer waves that the mesh misses, so their shares, and those of the lowest frequencies, depend on the mesh.", "The grains' walls are taken to scatter every phonon.", "Wavevectors q are in the reciprocal axes of the conventional cell.", "The values leave out spin–orbit coupling.", "The remaining notes are on the crystal's structure and ground state.", "r²SCAN puts the magnetic metals Cr, Fe and Co too low in energy beside many of their compounds, so one that has been made can seem unstable, most of all where that element is among its competing phases.", "In an intermetallic compound, boride, carbide or silicide of a transition metal, the gap in r²SCAN can be too wide as well as too narrow."], "structure": {"cell": {"a": 6.025}, "sites": [["Ta", "4a", 0, 0, 0], ["Fe", "4c", 0.25, 0.25, 0.25], ["Ru", "4d", 0.75, 0.75, 0.75], ["Ga", "4b", 0.5, 0.5, 0.5]], "relaxed_in": "r²SCAN", "starting_structure": "a calculated one from the Open Quantum Materials Database"}, "values": {"conductivity_W_per_m_K": 21, "isotopically_pure_conductivity_W_per_m_K": 23, "conductivity_in_100_nm_grains_W_per_m_K": 13, "frequency_below_which_heat_is_carried_in_100_nm_grains_cm-1": {"50%": 118, "90%": 221}, "percent_of_heat_by_the_lowest_three_branches_in_100_nm_grains": 69, "lattice_thermal_diffusivity_mm2_per_s": 7.5, "isochoric_heat_capacity_MJ_per_m3_K": 2.8, "heat_carriers": {"median_free_path_nm": 44, "median_speed_km_per_s": 2.8, "median_lifetime_ps": 16, "percent_of_heat_capacity_that_carries_half_the_heat": 2.9}, "frequency_below_which_heat_is_carried_cm-1": {"50%": 101, "90%": 205}, "percent_of_heat_by_frequency_cm-1": {"0 to 25": 6, "25 to 50": 12, "50 to 75": 16, "75 to 100": 15, "100 to 125": 18, "125 to 150": 8, "150 to 175": 5, "175 to 200": 9, "200 to 225": 5, "225 to 250": 4, "over 250": 2}, "percent_of_heat_by_branch": {"1": 25, "2": 21, "3": 31, "4": 2, "5": 4, "6": 8, "7 to 12": 10}, "modes_that_carry_the_most_heat": [{"branch": 3, "at": "q = (1/15, 1/15, 1/15)", "equivalent_wavevectors": 8, "frequency_cm-1": 38, "speed_km_per_s": 5.8, "lifetime_ps": 60, "percent_of_heat": 3.1}, {"branch": 3, "at": "q = (1/5, 1/15, 1/15)", "equivalent_wavevectors": 24, "frequency_cm-1": 70, "speed_km_per_s": 5.5, "lifetime_ps": 32, "percent_of_heat": 3.1}, {"branch": 3, "at": "q = (2/15, 0, 0)", "equivalent_wavevectors": 6, "frequency_cm-1": 43, "speed_km_per_s": 5.6, "lifetime_ps": 71, "percent_of_heat": 2.4}, {"branch": 3, "at": "q = (2/15, 2/15, 0)", "equivalent_wavevectors": 12, "frequency_cm-1": 61, "speed_km_per_s": 5.6, "lifetime_ps": 42, "percent_of_heat": 2.4}, {"branch": 3, "at": "q = (1/3, 1/5, 1/15)", "equivalent_wavevectors": 48, "frequency_cm-1": 119, "speed_km_per_s": 4.5, "lifetime_ps": 16, "percent_of_heat": 1.9}, {"branch": 1, "at": "q = (1/15, 1/15, 1/15)", "equivalent_wavevectors": 8, "frequency_cm-1": 20, "speed_km_per_s": 3.2, "lifetime_ps": 120, "percent_of_heat": 1.8}, {"branch": 2, "at": "q = (1/15, 1/15, 1/15)", "equivalent_wavevectors": 8, "frequency_cm-1": 20, "speed_km_per_s": 3.2, "lifetime_ps": 120, "percent_of_heat": 1.8}, {"branch": 3, "at": "q = (1/5, 1/5, 1/15)", "equivalent_wavevectors": 24, "frequency_cm-1": 91, "speed_km_per_s": 5.2, "lifetime_ps": 21, "percent_of_heat": 1.7}], "heat_capacity_weighted_anharmonic_linewidth_percent_of_frequency": 0.31, "cubic_forces_at_classical_thermal_displacements_percent_of_harmonic": 10, "four_phonon_percent_of_heat_carrying_phonons_scattering": 5, "tunnelling_percent_of_conductivity": 0}, "ground_state": {"method": "r²SCAN", "program": "dft", "energy_above_hull_meV_per_atom": 66, "magnetic_order": "none"}, "notes_on_the_results": {"notes": ["The conductivity would be 6% higher without four-phonon scattering, and 4% lower in the relaxation-time approximation.", "Our own correction for the longest sound waves, which phono3py's mesh samples poorly, gives 6% of the conductivity.", "By the fitted force constants, the lowest optical mode at Γ is 182 cm⁻¹, with 52% of its kinetic energy on Ta and 32% on Ga; and the lowest mode of the waves that double the cell, at L, is 112 cm⁻¹, moving the atoms mostly across the wavevector, with 72% of its kinetic energy on Ta and 21% on Ru. A mode can be low because its atoms are heavy, so these shares needn't show which atom is held most loosely.", "A separate calculation of its harmonic spectrum, by frozen waves, found no imaginary mode at its own wavevectors."]}, "run_times": {"this_property": ["Drawing of randomly displaced supercells: 1 s on 4 vCPUs (AMD EPYC).", "r²SCAN single point, 80 runs: from 9 s (16 atoms, 96 k-points) to 39 s (32 atoms, 96 k-points) on 16 vCPUs (AMD EPYC), summing to 25 min.", "r²SCAN single point, 8 runs (16 atoms): from 24 s (4×4×4 k-mesh) to 27 s (72 k-points) on 4 vCPUs (AMD EPYC), summing to 3.3 min.", "phono3py and FourPhonon, phonon Boltzmann transport with three-phonon scattering and randomly sampled four-phonon processes, after a fit of force constants to given forces (4 atoms, 3,375 three-phonon q-points): 89 s on 16 vCPUs (AMD EPYC).", "Together these used 7.3 vCPU-hours."]}}